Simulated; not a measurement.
{"formula": "Zn2Sn2As3N", "space_group": "C2", "property": "point defect", "of": {"defect": "Sn on Zn's site"}, "method": {"name": "HSE06 supercell at one k-point, with the atoms held where r²SCAN left them after a search in PBEsol, and corrected for its size", "program": "VASP 6.6.1, with our DFT code for the band gap and the permittivities, and pydefect 0.10.1 for the correction", "known_error": "This sort of defect wasn't checked systematically, but donors' levels deeper than 0.1 eV were 0.3 eV from measured ones on average, and anion vacancies' 0.5 eV; those tests had no host whose gap r²SCAN closes."}, "notes": ["Charges from +2 to 0 were calculated, in a supercell of 48 atoms whose images lie 10.5 Å apart. There, at one mean-value k-point, away from Γ, VASP relaxed eleven defect structures with PBEsol, and then, with r²SCAN, the best at each charge that the defect held. A relaxation stops, often at its first step in the second functional, once it is predicted to gain under 4 meV more in the first or 8 meV in the second, and that gain is counted. One that runs out of steps may have up to 50 meV left. The size correction (after Kumagai and Oba) uses a static permittivity of 16 to 21 by axis, from our DFT code's perturbation theory with r²SCAN. That functional gives this crystal next to no gap, so the permittivity is a rough one, from a coarse k-mesh that avoids the points of high symmetry.", "A shallow level's depth isn't the hybrid's own, since the model takes its mass and permittivity from the study in r²SCAN.", "The values leave out spin–orbit coupling."], "caution": "Some of these results are doubtful; see the notes after them.", "structure": {"cell": {"a": 12.356, "b": 5.621, "c": 5.576, "beta": 116.45}, "sites": [["Zn", "4c", 0.1066, 0, 0.8103], ["Sn", "4c", 0.1169, 0.4271, 0.3949], ["As", "2a", 0, 0.7284, 0], ["As", "4c", 0.2488, 0.7098, 0.7829], ["N", "2b", 0, 0.2142, 0.5]], "relaxed_in": "r²SCAN", "starting_structure": "a calculated one from the Open Quantum Materials Database"}, "values": {"host_band_gap_eV": 0.28, "stable_charges": [2, 1, 0], "further_charges_may_be_stable": true, "transition_levels": [{"charges": "+2/+1", "above_valence_band_eV": 0.27, "below_conduction_band_eV": 0.01, "kind": "shallow donor"}, {"charges": "+1/0", "above_valence_band_eV": 0.28, "below_conduction_band_eV": 0.0, "kind": "shallow donor"}]}, "ground_state": {"method": "r²SCAN", "program": "our DFT code", "energy_above_hull_meV_per_atom": 92, "magnetic_order": "none"}, "notes_on_the_results": {"notes": ["VASP then ran HSE06 on two of the defect's structures and on the perfect cell, with the atoms held. Those are the states that were stable in r²SCAN or might become so, and the hybrid hasn't tested any other charge. The valence-band top is the perfect cell's highest level, moved by r²SCAN's step from its k-point to the true top, and the gap of 0.3 eV is HSE06's by our DFT code.", "As the Fermi level rises through the gap, the defect's charge goes from +2 to +1, then 0. (+2/+1) is shallow: no deeper state of its electron was found, and a hydrogen-like model with a calculated band mass of 0.072 free-electron masses binds it by roughly 0.012 eV. (+1/0) is shallow: no deeper state of its electron was found, and a hydrogen-like model with a calculated band mass of 0.072 free-electron masses binds it by under 0.01 eV. No negative state was found to be stable in the gap.", "Counting from the valence-band top, the study from r²SCAN's energies, in the same gap, has (+2/+1) shallow, about 0.012 eV from the conduction-band bottom by a hydrogen-like model; (+1/0) shallow, under 0.01 eV from the conduction-band bottom by a hydrogen-like model.", "At a charge of +2, it has 1 N at 2.16 Å and 3 As at 2.60 to 2.64 Å, where Zn had 1 N at 2.04 Å and 3 As at 2.45 to 2.53 Å.", "No run was made at a negative charge, since the search stops where PBEsol shows no level of the defect's own for more electrons, so such a state isn't ruled out.", "With so narrow a gap in r²SCAN the bands are far from parabolic, so the band mass is rough, and so is a shallow level's depth. Only the nearest neighbours are listed, so longer bonds may be left out.", "In r²SCAN the crystal's bands meet or nearly do, so its step to the valence-band top is rough.", "The remaining notes are on the crystal's structure and ground state.", "The ground state's bands, in r²SCAN, touch or overlap only slightly, and that functional can close a real gap."]}, "run_times": {"this_property": ["Our DFT code, r²SCAN single point (8 atoms, 48 k-points): 9 s on 4 vCPUs (Intel Xeon Platinum 8488C).", "Our DFT code, HSE06 single point with band energies, 3 runs (8 atoms, 5×5×5 k-mesh): from 2.7 min (bands at 2 k-points) to 3.3 min (bands at 5 k-points) on 16 vCPUs (AMD EPYC), summing to 9.0 min.", "Our DFT code, r²SCAN single point with band energies (8 atoms, 135 k-points, bands at 4 k-points): 19 s on 4 vCPUs (Intel Xeon Platinum 8488C).", "Our DFT code, r²SCAN DFPT permittivity and Born charges with their ground state (8 atoms, 48 k-points): 7.2 min on 4 vCPUs (AMD EPYC).", "Our DFT code, r²SCAN DFPT Γ-point phonons with their ground state (8 atoms, 48 k-points): 38 min on 4 vCPUs (Intel Xeon 6975P-C).", "pydefect, finite-size charge corrections, 8 runs: 2 to 3 s each on 4 vCPUs (AMD EPYC), summing to 18 s.", "Its runs, timed or not, include those on the perfect crystal, and the semilocal search for the defect's structures."]}}